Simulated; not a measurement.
{"formula": "CuAuSe4", "space_group": "P2_1/m", "property": "point defect", "of": {"defect": "interstitial H"}, "method": {"name": "HSE06 supercell at one k-point, with the atoms held where r²SCAN left them after a search in PBEsol, and corrected for its size", "program": "VASP 6.6.1, with our DFT code for the band gap and the permittivities, and pydefect 0.10.1 for the correction", "known_error": "Hydrogen's levels were 0.09 eV from measured ones on average in eight semiconductors."}, "notes": ["Charges from +1 to −1 were calculated, in a supercell of 48 atoms whose images lie 11.0 Å apart. There, at one mean-value k-point, away from Γ, VASP relaxed twelve defect structures with PBEsol, and then, with r²SCAN, the best at each charge that the defect held. A relaxation stops, often at its first step in the second functional, once it is predicted to gain under 4 meV more in the first or 8 meV in the second, and that gain is counted. One that runs out of steps may have up to 50 meV left. The size correction (after Kumagai and Oba) uses a static permittivity of 12 to 22 by axis.", "Only its likeliest places were calculated, so a lower one may have been missed. Only the nearest neighbours are listed, so longer bonds may be left out.", "A shallow level's depth isn't the hybrid's own, since the model takes its mass and permittivity from the study in r²SCAN.", "The remaining notes are on the crystal's structure and ground state.", "r²SCAN puts Cu's and Ag's filled d levels too high, so such a compound's gap is typically 0.6 to 1.1 eV too narrow, and can close."], "structure": {"cell": {"a": 4.488, "b": 7.453, "c": 8.124, "beta": 93.62}, "sites": [["Cu", "2e", 0.4605, 0.25, 0.3385], ["Au", "2a", 0, 0, 0], ["Se", "2e", 0.5676, 0.25, 0.632], ["Se", "2e", 0.6541, 0.25, 0.0675], ["Se", "4f", 0.1038, 0.4995, 0.3054]], "relaxed_in": "r²SCAN", "starting_structure": "a measured one from the Crystallography Open Database"}, "values": {"host_band_gap_eV": 0.48, "stable_charges": [1, 0], "transition_levels": [{"charges": "+1/0", "above_valence_band_eV": 0.47, "below_conduction_band_eV": 0.02, "kind": "shallow donor"}]}, "ground_state": {"method": "r²SCAN", "program": "our DFT code", "energy_above_hull_meV_per_atom": 0, "magnetic_order": "none"}, "notes_on_the_results": {"notes": ["VASP then ran HSE06 on two of the defect's structures and on the perfect cell, with the atoms held. Those are the states that were stable in r²SCAN or might become so, and the hybrid hasn't tested any other charge. The valence-band top is the perfect cell's highest level, moved by r²SCAN's step from its k-point to the true top, and the gap of 0.5 eV is HSE06's by our DFT code. These values leave out spin–orbit coupling, which widens the ground state's gap by 0.02 eV.", "As the Fermi level rises through the gap, the defect's charge goes from +1 to 0. (+1/0) is shallow: no deeper state of its electron was found, and a hydrogen-like model with a calculated band mass of 0.36 free-electron masses binds it by roughly 0.017 eV. No negative state was found to be stable in the gap.", "Counting from the valence-band top, the study from r²SCAN's energies, in the same gap, has (+1/0) shallow, about 0.017 eV from the conduction-band bottom by a hydrogen-like model.", "At a charge of +1, it has 1 Se at 1.50 Å."]}, "run_times": {"this_property": ["Our DFT code, r²SCAN single point (12 atoms, 45 k-points): 13 s on 4 vCPUs (Intel Xeon).", "Our DFT code, HSE06 single point with band energies (12 atoms, 54 k-points, bands at 8 k-points): 5.4 min on 16 vCPUs (Intel Xeon).", "Our DFT code, HSE06 single point (12 atoms, 54 k-points): 2.1 min on 16 vCPUs (Intel Xeon).", "Our DFT code, r²SCAN single point with band energies (12 atoms, 72 k-points, bands at 4 k-points): 19 s on 4 vCPUs (Intel Xeon).", "Our DFT code, r²SCAN DFPT Γ-point phonons, permittivity and Born charges with their ground state (12 atoms, 160 k-points, further k-points of its own for the field's response): 6.1 min on 16 vCPUs (AMD EPYC).", "pydefect, finite-size charge corrections, 13 runs: 2 to 4 s each on 4 vCPUs (AMD EPYC), summing to 32 s.", "Its runs, timed or not, include those on the perfect crystal, and the semilocal search for the defect's structures."]}}